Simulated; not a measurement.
{"formula": "Fr2KYAt6", "space_group": "Fm-3m", "property": "spin–orbit splittings at the band edges", "method": {"name": "r²SCAN with spin–orbit coupling", "program": "dft", "known_error": "In our tests on 11 semiconductors with no atom heavier than tellurium, r²SCAN's split-off energies were typically 5% under the measured ones (in Carrier and Wei, arXiv:cond-mat/0403409), while its gaps are usually too narrow, and its spin splittings have had only one test against measurement (Sakano et al., arXiv:1205.3005)."}, "notes": ["The bands, and so the gap, were made self-consistent with spin–orbit coupling, with no atom moved.", "The crystal has an inversion, which with time reversal keeps every level twofold, so no band's spins are split.", "The remaining notes are on the crystal's structure and ground state.", "Nearly all the compounds of At and Fr from which the hull is built are copies of like elements' compounds, so a missing competing phase is likelier than usual.", "Spin–orbit coupling, left out unless a result names it, is strong in At. In our r²SCAN tests it raised four astatides' formation energies by 0.2 eV per At atom, lowered KAtF₄'s by as much, and narrowed the astatides' gaps by up to 0.9 eV.", "The gap in r²SCAN+rVV10 is typically 20 to 30% too narrow, by our tests.", "With spin–orbit coupling a gap in r²SCAN+rVV10 is usually too narrow, so it needn't be nearer the real one than the gap without."], "structure": {"cell": {"a": 12.836}, "sites": [["Fr", "8c", 0.25, 0.25, 0.25], ["K", "4a", 0, 0, 0], ["Y", "4b", 0.5, 0.5, 0.5], ["At", "24e", 0.26, 0, 0]], "relaxed_in": "r²SCAN+rVV10", "starting_structure": "a guess, made by putting other elements into another crystal's structure, with its cell estimated from like compounds, by learned potentials and a fit to DFT's volumes"}, "values": {"r²SCAN_gap_without_the_coupling_eV": 3.3, "r²SCAN_gap_with_the_coupling_eV": 2.66, "valence_top_at": "Γ", "conduction_bottom_at": "Γ", "valence_spin_splitting_meV": 0, "valence_spin_splitting_coefficient_α_eV_Å": 0, "conduction_spin_splitting_meV": 0, "conduction_spin_splitting_coefficient_α_eV_Å": 0}, "ground_state": {"method": "r²SCAN+rVV10", "program": "dft", "energy_above_hull_meV_per_atom": 45, "magnetic_order": "none"}, "notes_on_the_results": {"notes": ["Without the coupling, the valence edge at Γ is a threefold level. With it, the second pair of levels there lies under 1 meV lower than the first, and the third 24 meV lower. The closest fit to one threefold level has a split-off energy of 24 meV. That doesn't count as a value, since without the coupling another level lies only 252 meV beyond it, and may be among those pairs.", "Without the coupling, the conduction edge isn't a threefold level that lies clear of the other bands, so it gets no split-off energy."]}, "run_times": {"this_property": ["r²SCAN single point, 2 runs (10 atoms): 16 s (16 k-points) and 28 s (4×4×4 k-mesh) on 4 vCPUs (Intel Xeon).", "r²SCAN single point with band energies, 2 runs (10 atoms, 16 k-points): 23 s (bands at 7 k-points) and 46 s (bands at 23 k-points) on 4 vCPUs (Intel Xeon).", "r²SCAN+SOC single point with band energies (10 atoms, 16 k-points, with a search for the band edges over many further k-points): 4.2 min on 16 vCPUs (Intel Xeon).", "Together these used 75 vCPU-minutes."]}}